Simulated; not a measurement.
{"material": "amorphous Ge₅Se₇₈S₁₇", "family": "selector and phase-change alloys", "design": {"base": "Se", "second": "S", "second_percent": 17, "third": "Ge", "third_percent": 5, "fourth": null, "fourth_percent": 0}, "nominal_atomic_percent": {"Ge": 5.0, "S": 17.0, "Se": 78.0}, "method": "One cell of this glass, which learned potentials quenched from the melt and DFT then relaxed. One cell's values scatter about the glass's. The melts were cooled under a load, which was chosen to bring six trial glasses near their measured densities. So fast a quench leaves more disorder than a real glass has, and the composition may really crystallise or unmix. VASP then calculated the cells in r²SCAN+rVV10 at one k-point, without spin. A cell counts as relaxed if no force is over 0.15 eV/Å. A learned potential proposes how the ions follow a strain or a field, and directions in which it slides are pinned. That can leave one cell's modulus a fifth too high. The moduli are Voigt's averages, an upper bound. Neighbours are counted within 0.4 Å of the sum of their covalent radii but not across four-membered rings, and their means are over the atoms. The mean bond length averages each kind of bond's median. The formation energy is from the elements' crystals and molecules, whose runs had their own cutoff and k-meshes, with no correction. The electrons' responses are plain r²SCAN's. The spectrum is of independent electrons on a finer mesh, with the empty bands raised by HSE06's shift. Tauc's line is fitted where α is 100,000 to 400,000 per cm. The index is at 1550 nm, from that spectrum alone. The index leaves out the defects' absorption, below the Tauc gap or under 0.25 eV in r²SCAN. A nearly gapless cell's index can be a fifth from the others'.", "check_against_measurements": {"summary": "Against measurements on chalcogenide films and glasses, this method's mean error, and its root-mean-square error in a change, were: density 3% low and 4% (32 cases, and 1 with no value); Young's modulus 14% low and 20% (32 cases); index 7% high and 11% (18 cases); dielectric constant κ 4% high and 24% (8 cases, and 2 with no value); Tauc gap 22% low and 29% (27 cases). Over amorphous materials of all sorts, they were 1% high and 2% for 50 bond lengths, and 1% high and 13% for 53 coordination numbers. Between like materials the Tauc gap did no better than predicting no change. There were too few cases to judge dielectric constant κ. No formation energy or thermal conductivity was compared.", "properties": {"density": {"bar": "met", "least_change_taken_as_resolved": "10%"}, "Young's modulus": {"bar": "missed, with an error in a change of 20%, against a bar of 13% and 44% for predicting no change", "least_change_taken_as_resolved": "22%"}, "refractive index": {"bar": "missed, with an error in a change of 11%, against a bar of 3.5% and 22% for predicting no change", "least_change_taken_as_resolved": "13%"}, "mean bond length": {"bar": "missed, with an error in a change of 2.7% among films, against a bar of 2% and 22% for predicting no change", "least_change_taken_as_resolved": "4%"}, "mean coordination number": {"bar": "missed, with an error in a change of 13% (15% among films), against a bar of 10% and 69% for predicting no change", "least_change_taken_as_resolved": "17%"}}, "failed": {"Tauc gap, between like materials": "an error in a change of 29%, against a bar of 9% and 24% for predicting no change"}}, "atoms_in_the_cell": {"Ge": 5, "S": 17, "Se": 78}, "density_g_per_cm3": 3.833, "youngs_modulus_gpa": 11.301, "mean_coordination": 2.08, "mean_bond_length_angstrom": 2.316, "formation_energy_ev_per_atom": 0.053, "static_dielectric_constant": 7.421, "refractive_index": 2.454, "tauc_gap_ev": 1.791, "bulk_modulus_gpa": 10.629, "shear_modulus_gpa": 4.272, "electronic_dielectric_constant": 6.464, "hse06_gap_between_levels_at_gamma_ev": 0.904, "failures": [], "structure_from_the_learned_potential": {"cubic_cell_side_angstrom": 14.522, "positions_angstrom": {"Ge": [[12.468, 3.125, 7.36], [9.204, 12.051, 14.39], [2.159, 3.627, 3.537], [3.588, 6.839, 3.52], [10.339, 2.552, 9.846]], "S": [[13.95, 1.694, 11.791], [4.019, 6.246, 9.707], [12.614, 4.548, 5.664], [8.26, 10.863, 1.578], [7.237, 1.197, 9.505], [1.858, 8.221, 3.109], [1.485, 13.808, 6.488], [7.053, 2.582, 3.431], [4.072, 12.575, 11.422], [4.386, 0.759, 7.3], [0.8, 8.352, 9.74], [5.536, 7.885, 3.121], [11.318, 7.41, 7.621], [11.597, 4.228, 9.114], [12.236, 5.263, 13.359], [9.837, 10.626, 12.766], [0.968, 11.774, 9.261]], "Se": [[13.565, 5.626, 11.582], [8.654, 4.709, 12.312], [6.071, 14.241, 6.345], [10.221, 10.848, 5.745], [10.395, 7.178, 5.71], [0.071, 2.252, 8.021], [10.353, 6.307, 12.978], [10.859, 5.271, 1.89], [4.918, 5.702, 13.112], [6.299, 9.643, 9.84], [14.228, 14.473, 7.564], [8.53, 8.815, 0.785], [12.899, 6.307, 2.731], [3.357, 1.684, 4.163], [2.88, 12.121, 2.12], [3.732, 8.943, 12.327], [14.264, 2.418, 13.904], [4.497, 11.866, 0.526], [12.451, 11.522, 5.805], [2.024, 2.398, 14.103], [11.412, 8.492, 10.58], [7.645, 13.317, 13.131], [6.2, 1.467, 11.438], [6.702, 8.955, 7.667], [1.621, 9.539, 4.864], [8.188, 3.092, 8.955], [6.761, 0.219, 0.233], [1.072, 5.806, 12.73], [2.249, 10.022, 9.621], [3.358, 4.286, 8.938], [2.368, 0.321, 0.885], [10.431, 2.181, 12.186], [8.062, 9.278, 13.055], [11.988, 9.346, 0.692], [6.15, 3.458, 5.224], [11.144, 0.522, 8.92], [7.578, 3.964, 14.297], [8.492, 0.941, 3.798], [12.877, 12.565, 14.183], [13.964, 1.567, 4.335], [0.914, 7.246, 7.851], [10.39, 4.816, 5.429], [5.705, 10.848, 4.725], [13.837, 10.846, 0.928], [0.016, 3.066, 2.636], [1.617, 4.854, 5.499], [8.43, 1.902, 0.511], [14.107, 13.897, 3.331], [7.047, 6.289, 3.133], [2.821, 3.245, 11.003], [4.764, 9.553, 6.455], [5.804, 5.885, 10.94], [12.264, 12.16, 10.375], [4.864, 13.009, 4.667], [6.875, 11.949, 9.847], [9.717, 7.724, 9.203], [14.433, 8.61, 6.203], [3.054, 12.486, 13.242], [11.189, 3.015, 1.692], [3.058, 13.707, 8.075], [12.248, 10.226, 9.164], [5.113, 7.912, 13.91], [11.886, 8.4, 2.819], [9.028, 12.528, 6.833], [10.684, 1.851, 3.754], [7.346, 5.517, 5.343], [4.183, 1.204, 2.018], [10.943, 1.396, 6.755], [14.516, 12.265, 11.178], [12.141, 0.513, 12.062], [1.768, 9.526, 13.46], [10.989, 13.415, 0.777], [3.629, 6.036, 5.749], [12.116, 12.859, 3.809], [3.313, 5.031, 2.011], [3.92, 1.146, 10.975], [9.07, 11.955, 9.15], [1.023, 7.447, 14.367]]}}, "structure_relaxed_by_dft": {"cubic_cell_side_angstrom": 14.522, "positions_angstrom": {"Ge": [[12.677, 3.387, 7.958], [8.85, 11.638, 14.429], [2.185, 3.813, 3.37], [3.396, 7.078, 3.459], [10.13, 2.258, 9.89]], "S": [[12.957, 0.659, 12.249], [4.413, 6.637, 9.71], [12.603, 4.639, 6.093], [7.435, 10.289, 1.082], [7.177, 0.728, 9.503], [1.585, 8.396, 3.146], [0.912, 0.08, 7.707], [7.219, 2.661, 3.586], [4.682, 12.238, 11.017], [3.952, 1.313, 6.882], [0.934, 8.025, 9.514], [5.337, 8.201, 3.145], [11.442, 7.521, 8.052], [11.24, 4.16, 9.49], [12.02, 4.627, 13.654], [9.874, 10.42, 12.817], [1.377, 11.422, 8.79]], "Se": [[13.422, 4.895, 11.935], [8.538, 4.769, 12.508], [5.863, 0.497, 6.294], [10.146, 11.857, 4.898], [10.293, 7.245, 6.278], [0.416, 3.463, 8.718], [10.375, 6.048, 13.331], [10.712, 4.831, 2.157], [4.704, 6.115, 13.213], [6.431, 9.287, 8.905], [0.556, 1.265, 9.551], [8.0, 8.322, 0.199], [12.709, 6.039, 2.844], [3.501, 1.868, 3.658], [3.534, 12.14, 1.822], [3.444, 9.289, 12.229], [13.492, 1.564, 14.269], [4.494, 11.7, 14.383], [12.462, 11.451, 4.773], [1.176, 1.905, 13.674], [12.21, 8.308, 11.017], [7.703, 13.193, 13.024], [6.268, 1.462, 11.36], [5.961, 8.915, 6.594], [1.314, 9.467, 5.053], [8.183, 2.436, 8.523], [6.727, 0.072, 0.124], [0.879, 5.488, 13.051], [2.495, 9.533, 9.104], [4.144, 4.627, 8.886], [2.268, 0.223, 0.5], [9.7, 2.015, 12.218], [8.153, 9.05, 12.48], [11.354, 8.802, 0.792], [6.365, 3.714, 5.336], [11.446, 0.353, 9.377], [7.4, 3.892, 14.407], [8.502, 0.957, 4.123], [12.196, 12.274, 14.416], [14.168, 1.896, 4.611], [0.627, 6.898, 7.656], [10.439, 4.86, 5.805], [6.385, 11.783, 4.757], [13.203, 10.192, 0.516], [0.014, 3.136, 2.638], [1.768, 4.771, 5.502], [8.268, 1.8, 0.62], [0.524, 14.265, 4.206], [6.809, 6.567, 2.932], [3.243, 3.652, 10.892], [4.605, 10.661, 5.927], [5.979, 6.429, 11.269], [13.127, 12.076, 10.933], [5.409, 13.779, 4.229], [7.34, 11.414, 9.184], [10.194, 7.83, 9.981], [14.084, 8.386, 6.172], [3.769, 13.181, 12.644], [11.189, 2.583, 2.159], [2.999, 13.973, 7.744], [12.7, 10.245, 9.654], [4.476, 8.318, 14.058], [11.571, 8.049, 3.029], [9.829, 12.99, 6.933], [10.693, 1.779, 4.345], [7.406, 5.821, 5.086], [3.98, 1.531, 1.385], [12.019, 1.205, 7.255], [1.051, 12.25, 10.785], [10.891, 14.476, 12.469], [1.068, 9.368, 12.754], [10.433, 12.634, 1.399], [3.621, 6.209, 5.64], [13.436, 12.919, 3.194], [3.173, 5.335, 1.85], [3.967, 1.464, 10.769], [9.625, 11.364, 8.614], [0.733, 7.547, 14.163]]}}, "run_times": ["melt and quench on a learned NEP in LAMMPS, and an anneal on PET-MAD-S 1.6, 6 runs (100 atoms): 1,018 to 1,081 s each on 4 vCPUs (AMD EPYC).", "r²SCAN+rVV10 relaxation in VASP, 6 runs (100 atoms): 785 to 3,427 s each on 16 vCPUs (AMD EPYC, Intel Xeon).", "r²SCAN response to a field in VASP, 4 runs (100 atoms): 1,822 to 4,208 s each on 16 vCPUs (AMD EPYC).", "r²SCAN+rVV10 force constants in VASP, 4 runs (100 atoms): 643 to 1,033 s each on 16 vCPUs (AMD EPYC).", "r²SCAN+rVV10 elastic constants in VASP, 6 runs (100 atoms): 953 to 1,639 s each on 16 vCPUs (AMD EPYC).", "HSE06 levels in VASP, 4 runs (100 atoms): 178 to 354 s each on 16 vCPUs (AMD EPYC, Intel Xeon).", "r²SCAN optical spectrum in VASP, 4 runs (100 atoms): 814 to 1,018 s each on 16 vCPUs (AMD EPYC)."]}